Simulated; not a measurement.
{"formula": "In2O3", "space_group": "Ia-3", "property": "the electronic and static permittivities, Born charges and optical vibrations at Γ", "method": {"name": "the dielectric response, starting from the crystal as relaxed in PBE+D3", "program": "our DFT code", "run_in": "PBE+D3", "as_run": ["Our DFT code calculated the response to a field and the vibrations at Γ by perturbation theory in PBE+D3, for the relaxed crystal. The k-mesh may be coarse for the vibrations. It wasn't refined further, since a small error in their forces would change the static permittivity by under 4%."], "by_quantity": ["birefringence: PBE+D3, of the electrons alone, at long wavelengths; in size", "refractive index: PBE+D3, of the electrons alone, at long wavelengths"], "in_general": "Perturbation theory gives the electronic permittivity and, except in most magnets, the Born charges. Where it can't take the ground state's functional, another stands in. Harmonic vibrations give the ions' part. Against measurements, r²SCAN's electronic permittivity was typically 5% off (HSE06's 2%), at worst 31% high or 66% low, and the top frequency 3%. Across 120 crystals, r²SCAN's static permittivity was typically 4% off below 20, and 21% above. Our DFT code gives the electrons' response and force constants. A repeat uses VASP. Our own scripts take slopes where runs give only forces or Berry phases, impose symmetry and sum rules, find the modes, and apply Gonze and Lee's formulas.", "caveats": ["In our tests r²SCAN's ε∞ was 7% above measurement in GaAs, but 29% in Cu₂O, whose band edge has d states."]}, "caution": "Some of these results are doubtful; see the notes after them.", "values": {"electronic_permittivity": 4.91, "static_permittivity": 11.6, "refractive_index": 2.216, "birefringence": 0, "lowest_optical_vibration_at_Γ_in_cm⁻¹": 93, "highest_vibration_at_Γ_without_the_longitudinal_shift_in_cm⁻¹": 592, "highest_vibration_at_Γ_with_the_longitudinal_shift_in_cm⁻¹": 592}, "structure": {"cell": {"a": 10.228}, "sites": [["In", "8a", 0, 0, 0], ["In", "24d", 0.2838, 0, 0.25], ["O", "48e", 0.0954, 0.1402, 0.6321]], "relaxed_in": "PBE+D3", "starting_structure": "a measured one from the Crystallography Open Database"}, "notes_on_the_results": {"notes": ["Our DFT code calculated the response to a field and the vibrations at Γ by perturbation theory in PBE+D3, for the relaxed crystal. The k-mesh may be coarse for the vibrations. It wasn't refined further, since a small error in their forces would change the static permittivity by under 4%.", "Electronic permittivity ε∞, with the ions held: 4.91. Well below the gap and above the vibrations, the mean gives a refractive index of 2.216. In PBE+D3, whose gaps are usually too narrow, the least direct gap is only 1.03 eV, so the index and the figures that follow from it may be too large. In our tests r²SCAN's ε∞ was 7% above measurement in GaAs, but 29% in Cu₂O, whose band edge has d states.", "Born charges in e, as means over directions: In1 +3.25 (principal values +2.59, +3.59 and +3.59), In2 +3.27 (principal values +3.00, +3.21 and +3.60), O −2.18 (principal values −2.52, −2.04 and −1.97).", "Static permittivity, with the ions free and the cell held: 11.6. Of the 6.66 that the ions add to the mean, 2.82 comes from the vibration at 342 cm⁻¹ (kinetic energy 89% O and 11% In), 1.59 from that at 311 cm⁻¹ (87% O and 13% In) and 1.23 from that at 387 cm⁻¹ (92% O). The lowest vibration that adds 0.1 or more is at 205 cm⁻¹ (92% In), and adds 0.19. The polar vibrations' mean frequency, weighted by what each adds and taken over inverse squares, is 332 cm⁻¹.", "Optical vibrations at Γ, without the longitudinal shift, run from 93 to 592 cm⁻¹, and number 117. The lowest one's kinetic energy is 95% In, and the highest one's 97% O. With the field that a long polar wave brings, the polar vibrations reach 585 cm⁻¹ at most, so the highest frequency is still the 592 of one that isn't polar."], "on_the_method": {"caveats": ["In PBE+D3, whose gaps are usually too narrow, the least direct gap is only 1.03 eV, so the index and the figures that follow from it may be too large."]}}, "run_times": {"this_calculation": ["Our DFT code, PBE+D3 DFPT Γ-point phonons, permittivity and Born charges with their ground state (40 atoms, 4×4×4 k-mesh, 6×6×6 k-mesh for the field's response in a reduced basis): 17 min on 16 vCPUs (AMD EPYC)."]}}